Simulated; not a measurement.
{"formula": "Cs2NaTlBr6", "space_group": "Fm-3m", "property": "effective masses", "method": {"name": "r²SCAN+rVV10 without spin–orbit coupling or phonons, as the bare bands' conductivity masses, averaged over each edge's carriers at 300 K", "program": "The DFT code and BoltzTraP2 26.3.1", "known_error": "In our tests against HSE06 with spin–orbit coupling, r²SCAN's mean masses were 8% off for the electrons of 12 semiconductors and 13% off for the holes of nine, which were mostly too light."}, "notes": ["The distance to the next band is the least at one k-point, among the states within 0.1 eV of the edge.", "Spin–orbit coupling on its heavy atoms can change the masses markedly.", "Spin–orbit coupling splits a degenerate valence top, and in our tests on nine cubic crystals made the holes' density-of-states mass 1.8 times lighter.", "The remaining notes are on the crystal's structure and ground state.", "The gap of a halide in r²SCAN+rVV10 is typically 25 to 35% too narrow, by our tests."], "values": {"electron_mass_mₑ": 0.32, "electron_density_of_states_mass_mₑ": 0.31, "effective_density_of_conduction_states_at_300_K_per_cm3": 4.3e+18, "conduction_bottom_at": "Γ", "distance_to_the_next_conduction_band_eV": 4.25, "hole_mass_mₑ": 1.9, "hole_density_of_states_mass_mₑ": 7.0, "effective_density_of_valence_states_at_300_K_per_cm3": 4.7e+20, "valence_top_at": "Γ", "distance_to_the_next_valence_band_eV": 0.0}, "structure": {"cell": {"a": 11.157}, "sites": [["Cs", "8c", 0.25, 0.25, 0.25], ["Na", "4a", 0, 0, 0], ["Tl", "4b", 0.5, 0.5, 0.5], ["Br", "24e", 0.2546, 0, 0]], "relaxed_in": "r²SCAN+rVV10", "starting_structure": "a calculated one from the Materials Project"}, "ground_state": {"method": "r²SCAN+rVV10", "program": "dft", "energy_above_hull_meV_per_atom": 9, "magnetic_order": "none"}, "notes_on_the_results": {"notes": ["Three bands meet at the valence top, to within 5 meV."]}, "run_times": {"this_property": ["r²SCAN+rVV10 single point with band energies, 2 runs (10 atoms, 3×3×3 k-mesh): 8 s (bands at 13 k-points) and 10 s (bands at 16 k-points) on 4 vCPUs (Intel Xeon).", "r²SCAN+rVV10 single point with band energies, 4 runs (10 atoms, 3×3×3 k-mesh): from 12 s (bands at 180 k-points) to 21 s (bands at 84 k-points) on 16 vCPUs (Intel Xeon), summing to 65 s.", "BoltzTraP2, band interpolation and Boltzmann transport (10 atoms, 9 bands, 265 irreducible k-points): 9 s on 4 vCPUs (AMD EPYC).", "Together these used 19 vCPU-minutes."]}}